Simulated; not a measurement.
{"formula": "K3SeF7", "space_group": "P4/mbm", "property": "Bader charges", "method": {"name": "r²SCAN, with Bader's analysis of the density", "program": "our DFT code", "known_error": "In our tests on over 100 crystals, our DFT code's and VASP's mean charges of an element differed by 0.01 e in the median, and by about 0.3 e at most, in perchlorates, where our DFT code's match a calculation with all the electrons."}, "notes": ["Sites are numbered by element in the order of the structure's list, and are given only where an element's atoms differ by 0.05 e or more.", "A Bader charge is not an oxidation state: in a salt it's usually smaller, and in an alloy it also counts how the atoms share the space.", "Our own script averages the atoms' charges, and gives any maximum of the density on a bond between two like atoms of a non-metal or metalloid to those atoms.", "The remaining notes are on the crystal's structure and ground state.", "The gap of a halide in r²SCAN is typically 25 to 35% too narrow, by our tests."], "structure": {"cell": {"a": 7.893, "c": 5.766}, "sites": [["K", "2a", 0, 0, 0], ["K", "4h", 0.1876, 0.6876, 0.5], ["Se", "2d", 0, 0.5, 0], ["F", "2b", 0, 0, 0.5], ["F", "4g", 0.1735, 0.6735, 0], ["F", "8k", 0.3823, 0.8823, 0.2469]], "relaxed_in": "r²SCAN", "starting_structure": "a calculated one from the Alexandria database"}, "values": {"mean_charges_e": {"K": 0.91, "Se": 2.32, "F": -0.72}, "charges_of_unlike_sites_e": {"F1": -0.89, "F2": -0.69, "F3": -0.69}, "mean_basin_volumes_Å3": {"K": 19.8, "Se": 9.3, "F": 15.8}}, "ground_state": {"method": "r²SCAN", "program": "our DFT code", "energy_above_hull_meV_per_atom": 35, "magnetic_order": "none"}, "run_times": {"this_property": ["Our DFT code, r²SCAN single point with Bader charges (22 atoms, 175 k-points): 27 s on 4 vCPUs (Intel Xeon)."]}}